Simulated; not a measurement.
{"formula": "Ca2Ge", "space_group": "Pnma", "property": "the gap in a hybrid whose exact exchange follows the crystal's screening at every distance", "method": {"name": "a range-separated dielectric-dependent hybrid, starting from the crystal as relaxed in r²SCAN", "program": "dft", "run_in": "DD-RSH-CAM with spin–orbit coupling", "in_general": "DD-RSH-CAM (Chen et al., 2018, Phys. Rev. Materials 2, 073803) has full exact exchange at short range, and at long range a share 1/ε∞, by r²SCAN. Elements beyond Ni bring spin–orbit coupling, except beside some lanthanides. Zero-point motion is omitted. On 37 semiconductors without O or Cu, at measured cells, its mean error was 0.16 eV, and plain HSE06's 0.22. Many oxides' gaps are 0.5 to 1 eV too wide. The DFT code gives the permittivity, the screening and the levels. Our own scripts fit the range, and find the band edges, taking levels between the k-mesh's points from a like hybrid of shorter range.", "caveats": ["This is the usual orthorhombic Ca₂Ge. A hexagonal structure has also been reported, whose bonds are implausible."]}, "notes": ["The DFT code calculated the crystal as relaxed in r²SCAN, with no atom moved, and made its orbitals self-consistent in the dielectric-dependent hybrid DD-RSH-CAM. Here its share of exact exchange falls from 100% at short range to 7.8% at long range, and the rest is PBE's. The share is half way down when two electrons are 0.41 Å apart."], "structure": {"cell": {"a": 7.654, "b": 4.832, "c": 9.015}, "sites": [["Ca", "4c", 0.0188, 0.25, 0.1768], ["Ca", "4c", 0.1531, 0.25, 0.5757], ["Ge", "4c", 0.2536, 0.25, 0.8966]], "relaxed_in": "r²SCAN", "starting_structure": "a calculated one from the Materials Project"}, "values": {"band_gap_by_DD-RSH-CAM_in_eV": 0.68, "excess_of_the_least_direct_gap_over_the_band_gap_by_DD-RSH-CAM_in_eV": 0, "electronic_permittivity_by_r²SCAN": 12.8, "inverse_range_of_the_screening_in_Å⁻¹": 1.16}, "notes_on_the_results": {"notes": ["The share at long range is the inverse of the electronic permittivity, which by perturbation theory in r²SCAN is 12.8, the mean of the principal values 12.2, 12.6 and 13.6.", "The inverse range, μ = 1.16 Å⁻¹, is fitted to the screening, as calculated at 1380 wavevectors in the random-phase approximation on r²SCAN's bands.", "Band gap in DD-RSH-CAM, with spin–orbit coupling: 0.68 eV, direct, at Γ. Without the coupling the band gap is 0.69 eV. The change that the coupling makes was found on a coarser k-mesh."]}, "run_times": {"this_calculation": ["r²SCAN DFPT permittivity and Born charges with their ground state (12 atoms, 120 k-points, further k-points of its own for the field's response): 92 s on 16 vCPUs (Intel Xeon).", "RPA@r²SCAN dielectric matrix at one q-point with its ground state (12 atoms, 2 k-points, 1,391 empty bands, 150 eV screening cutoff): 53 s on 16 vCPUs (Intel Xeon).", "DD-RSH-CAM single point, 2 runs (12 atoms): 32 s (18 k-points) and 85 s (54 k-points) on 16 vCPUs.", "DD-RSH-CAM's screened stand-in single point with band energies, 2 runs (12 atoms): 81 s (18 k-points, bands at 5 k-points) and 2.5 min (54 k-points, bands at 6 k-points) on 16 vCPUs (Intel Xeon).", "r²SCAN+SOC single point with band energies (12 atoms, 54 k-points, with a search for the band edges over many further k-points): 21 s on 16 vCPUs (Intel Xeon).", "DD-RSH-CAM+SOC single point (12 atoms, 18 k-points): 4.0 min on 16 vCPUs (AMD EPYC).", "Together these used 3.4 vCPU-hours."]}}